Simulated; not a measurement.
{"step": "IrF* → Ir* + F*", "covered_by": "F*, 8 in the cell, or 5.1 a nm²", "face": "IrSi(011)", "about": "Part of a network of reactions for the thermal atomic layer deposition of IrSi on itself. The slab was cut from the crystal at rev-vdW-DF2's lattice (a = 5.556, b = 3.295, c = 6.265 Å), and is 7.4 Å thick, with its lowest 50% of atoms held and Si outermost. In rev-vdW-DF2 it had the lowest surface energy, by only 1 to 3%, of 38 endings of 9 low-index faces that aren't polar, each in its smallest cell, at chemical potentials midway between those of the film's equilibria with its two neighbouring solids. In rev-vdW-DF2's tests of this slab with Cl, CO and an adatom, a finer k-mesh than the energies' moved an energy of adsorption by up to 0.03 eV (1.6%), and more held layers by 0.07 eV (4.1%), where the percentages are of those energies' mean size.", "method": "Plane-wave PAW DFT in our DFT code. rev-vdW-DF2 made the structures and vibrations, from starts that learned potentials proposed, and r²SCAN+rVV10, optB88-vdW and RPBE are single points on those structures. optB88-vdW is close kin to rev-vdW-DF2, so their agreement shows little. RPBE has no dispersion, so it binds large fragments too weakly, to the slab and to each other. A star marks what is adsorbed. Energies are electronic, with no zero-point energy unless they say so. PET-MAD ran with D3 dispersion. The slab is Ir48Si48, with its lowest 48 atoms held, in a cell of 1.57 nm² by 22.5 Å, with a dipole correction. Its k-mesh is 2×2 shifted for structures and 2×2 shifted for energies, which are extrapolated from a Gaussian smearing of 0.2 eV. Each energy had a search for lower electronic states. rev-vdW-DF2's also tested for a magnet, and the other methods have spin only where it found one. In a bond or a structure the slab's atoms are marked (s) and the layer's (l), and z is from the slab's highest atom under the layer alone. Atoms count as bonded within 1.22 times the sum of their covalent radii plus 0.1 Å, and hollows of different stacking aren't told apart. Wavenumbers are with the slab held still, so by the reduced mass the stretch of a bond to one of its atoms is too low, by up to about half where that atom is much the lighter. The layer is held still too, so the stretch of a heavy atom's bond to one of its light atoms can be several times too low. The layer's copies are spectators, and whatever the equation names is added to them. Every structure has that same count, which stay whole on the slab but are arranged anew, and its energy is taken against the layer alone, as its own search arranged it, which needn't be the lowest way. What is added can squeeze the spectators into the rest of a small cell, which can cost more than on a wide face at this coverage. Only a metal atom that is added, bare or in a complex, may bond to spectators, and not if one of its ligands is their like. Any other bond to one counts as another species, and so as another step. Whether such a layer would form, or last at a process's temperature, isn't tested here. Each reactant and product is at its lowest found, in a cell of its own with the whole layer.", "the_layer_alone_in_rev-vdW-DF2": {"copies_by_their_bonds": {"F to 1 Si": 8}}, "search": "The learned potential PET-MAD began 18 scans and 40 guesses with the bonds half made, tried tops in 80 further arrangements of the spectators, and refined the lowest. DFT tried 2 of its lowest paths, and a lower one may exist. Moves between sites, of the spectators too, are taken to be faster than the step.", "known_errors": ["Against 15 barriers of small molecules on Ru, Rh, Ir and NiAl, derived from measurements (three are those of functionals that match molecular beams, one of them RPBE), the mean absolute error was 0.41 eV (46% of the mean size) in rev-vdW-DF2, 0.50 (55%) in r²SCAN+rVV10, 0.35 (39%) in optB88-vdW and 0.16 (18%) in RPBE. On average rev-vdW-DF2 put the 7 from the gas 0.56 eV (77%) too low, the 5 splittings on the surface 0.29 eV (31%) too low and the 3 recombinations 0.28 eV (22%) too high. In rev-vdW-DF2, 29 differences between them of over 0.2 eV (0.87 on average) were 58% off, and 86% had the right sign. So rev-vdW-DF2 missed our pass mark (0.2 eV and 25%, with differences under 50% off and 85% right in sign). RPBE met it. Trends between faces are barely tested. No measured case had a halogen, a precursor or a large ligand, or was on Mo or a silicide.", "In all 26 whole reactions that were checked against tabulated enthalpies (of metal halides, carbonyls and RuO₄), all four methods put the way from the gaseous precursor to the film too far uphill, by a mean 1.6 to 1.9 eV a molecule (47% to 57% of the mean size). Their spread doesn't show this error, and how it's shared among the steps is unknown.", "That check is of clean faces. Among spectators only two values were checked, water's binding among O on Ru and CO's barrier to burning among O on Rh (with 0.44 of a layer, against the measured 0.5), and the mean absolute error was 0.18 eV (20% of the mean size) in rev-vdW-DF2, 0.33 (37%) in r²SCAN+rVV10, 0.18 (21%) in optB88-vdW and 0.27 (30%) in RPBE. These are too few for a pass.", "A lower arrangement may exist. A fragment that is no step's reactant has seldom had such a start.", "Of 161 random states and tops on covered faces, a search twice as long from another seed found one lower by over 0.1 eV for 29 (18%), by 1.12 eV at most, and only a higher one for 25. It found one for 1 of the 2 that had none.", "In 14 random cases with no spin in the narrower cells, VASP's r²SCAN+rVV10 gave the saddles' heights over their two ends within 0.008 eV of this program's on average (1.0% of their mean size), and 0.04 eV at worst."], "outcome": "The top is a saddle that was converged on DFT's forces, with a negative curvature along its mode. DFT relaxations from its two sides gave the structures before and after it. Those could stop at 0.05 eV/Å, so either may be a shelf and no true minimum.", "top_above_the_reactants_eV": {"covered": {"rev-vdW-DF2": 0.5, "r²SCAN+rVV10": 0.51, "optB88-vdW": 0.47, "RPBE": 0.59, "range": "0.12 eV, 23% of their mean size (0.04 eV without RPBE)"}, "clean": {"r²SCAN+rVV10": 0.41, "optB88-vdW": 0.51, "RPBE": 0.46}}, "top_above_the_products_eV": {"clean": {"optB88-vdW": 1.56, "RPBE": 1.45}}, "reaction_energy_eV": {"clean": {"rev-vdW-DF2": -1.06, "r²SCAN+rVV10": -1.17, "optB88-vdW": -1.05, "RPBE": -0.99}}, "rise_of_the_top_from_the_clean_face_eV": {"r²SCAN+rVV10": 0.48, "optB88-vdW": 0.28, "RPBE": 0.54, "signs": "agree"}, "rates": {"about": "By transition-state theory, at kT/h over the highest in free energy of the top and the two sides, with no tunnelling, diffusion or count of equivalent paths. Where two fragments meet, a constant is per site, and is to be multiplied by both coverages. The adsorbate's atoms vibrate harmonically on a rigid slab, with imaginary modes and those under 50 cm⁻¹ raised to that, which understates the entropy of what is loosely bound. They leave out the layer's own vibrations and the entropy of its arrangements.", "°C": [200, 300, 400]}, "in_rev-vdW-DF2": {"apart": {"IrF*": "Ir to 4 Ir and 2 Si", "Ir*": "Ir to 4 Ir and 2 Si", "F*": "F to 1 Si"}, "along_the_path": {"before": {"eV_against_the_top_on_the_structures_mesh": -0.5, "parting_Ir1–F2_Å": 1.9, "bonded": "Ir to 4 Ir and 2 Si"}, "top": {"eV_against_the_top_on_the_structures_mesh": 0.0, "parting_Ir1–F2_Å": 2.04, "bonded": "Ir to 4 Ir and 2 Si; F to 1 Si"}, "after": {"eV_against_the_top_on_the_structures_mesh": -0.51, "parting_Ir1–F2_Å": 3.19, "bonded": "Ir to 3 Ir and 2 Si; F to 1 Si"}}, "at_the_top": {"bonds_to_the_slab_Å": {"Ir1–Si(s)": [2.33, 2.34], "Ir1–Ir(s)": [2.6, 2.61, 2.75, 3.07], "F2–Si(s)": [2.2]}, "own_bonds_Å": {"Ir1–F2": 2.04}, "bader_charge_e": -1.06, "bader_charges_e": {"Ir1": -0.44, "F2": -0.62}, "work_function_eV": {"the_layer_alone": 6.68, "with_it": 6.72}, "wavenumbers_cm-1": "98i 120 133 145 168 476", "to_the_nearest_spectators_Å": ["F2–F(l) 2.58", "F2–F(l) 2.96", "Ir1–F(l) 4.25"], "structure_Å": "Ir1 0.00 0.00 0.46; F2 0.14 -1.44 1.89; Si(s) -0.39 0.15 -1.84; Ir(s) 1.72 1.39 -0.91; Ir(s) -2.69 -0.11 -1.02; Ir(s) -0.71 -2.12 -0.89; Ir(s) -0.92 2.30 -0.72; Si(s) 1.90 -1.36 0.58; F(l) 2.72 -1.49 1.95; F(l) 0.19 -4.39 1.62; F(l) -3.44 2.18 1.66"}}, "notes": ["On the clean face, the Ir–F distance is already 2.48 Å in the minimum before the saddle, which is past what counts as a bond. "], "doubts": ["Some of these results are doubtful; see the notes after them."], "notes_on_the_results": {"doubts": ["IrF*, with the layer, moves an atom of the slab by about 0.89 Å, so it doesn't simply lie on the face as that was cut.", "Ir*, with the layer, moves an atom of the slab by about 0.98 Å, so it doesn't simply lie on the face as that was cut.", "F*, with the layer, moves an atom of the slab by about 0.96 Å, so it doesn't simply lie on the face as that was cut.", "In rev-vdW-DF2 1 of 4 starts of F* didn't stay as they were. The lowest of those moved an atom of the surface by 1.8 Å, 0.23 eV below the given state, which may be short-lived.", "The top, with the layer, moves an atom of the slab by about 1.09 Å, so it doesn't simply lie on the face as that was cut."]}, "run_times": ["a search for a fragment's layers with the learned potential PET-MAD (120 atoms): 2,787 s on 16 vCPUs (AMD EPYC).", "anneals by molecular dynamics, and relaxations with a learned potential, and not DFT (104 atoms): 129 s on one shared H100.", "relaxations with a learned potential, and not DFT (104 atoms): 2 s on one shared H100.", "rev-vdW-DF2 relaxation of a slab in our DFT code, 2 runs (104 atoms): 118 to 149 s each on 16 vCPUs (AMD EPYC, Intel Xeon).", "rev-vdW-DF2 single point on a slab in our DFT code, with a search for lower electronic states, 3 runs (104 to 106 atoms): 74 to 340 s each on 16 vCPUs (AMD EPYC, Intel Xeon).", "a search for a fragment's poses with the learned potential PET-MAD (98 atoms): 128 s on 16 vCPUs (AMD EPYC).", "a search for a step's saddles with the learned potential PET-MAD, 3 runs (98 to 106 atoms): 966 to 2,596 s each on 16 vCPUs (AMD EPYC, Intel Xeon).", "a search for a fragment's poses among spectators with the learned potential PET-MAD (106 atoms): 467 s on 16 vCPUs (Intel Xeon).", "rev-vdW-DF2 search for a saddle and its ends in our DFT code, with the learned potential PET-MAD choosing the steps (106 atoms): 1,192 s on 16 vCPUs (AMD EPYC).", "r²SCAN+rVV10 single point on a slab in our DFT code, with a search for lower electronic states, 2 runs (104 to 106 atoms): 170 to 289 s each on 16 vCPUs (AMD EPYC, Intel Xeon).", "optB88-vdW single point on a slab in our DFT code, with a search for lower electronic states, 2 runs (104 to 106 atoms): 36 to 47 s each on 16 vCPUs (AMD EPYC).", "RPBE single point on a slab in our DFT code, with a search for lower electronic states, 2 runs (104 to 106 atoms): 30 to 49 s each on 16 vCPUs (AMD EPYC).", "rev-vdW-DF2 force constants of an adsorbate by finite differences in our DFT code (106 atoms): 219 s on 16 vCPUs (AMD EPYC)."]}